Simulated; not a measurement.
{"series": "Ir adatoms at steps of Ru", "what_changes": "the step", "about": "These values are gathered from the members' own records, and the series may have further members that aren't given here. A pair of members is compared in the methods that have both. The methods disagree on it if two put it in opposite orders, each by more than any stated margin, and it's otherwise too close to tell if one is within that margin. Signs are counted likewise. A percentage is null where the mean size is within the margin. Agreement between methods doesn't show that they're right.", "quantities": [{"quantity": "barrier for hopping along the step's foot, in eV", "methods_and_checks": ["Plane-wave PAW in the DFT code. Sites and paths were searched on a learned potential that was corrected to each member's first method, and were converged in every semilocal one, while any hybrid's values are single points. The steps lie only four to six rows apart, and wider terraces weren't tried. That, the slab's thinness and its k-mesh can each move a small value by a large part of itself. A barrier for hopping is the highest saddle on the lowest route that was found from the adatom's lowest site to a copy of it, less that site's energy. Against 5 measured barriers along steps, r²SCAN+rVV10's median error is 35% (0.27 eV), and against 10 measured Ehrlich–Schwoebel barriers it is 0.15 eV (120% of their mean size), with 0.68 eV the worst. PBEsol's are 39% and 136%, and RPBE's 30% and 98%. Always guessing the median measured value would err by 18% and 0.05 eV (44%), so both miss our marks. It was noticed afterwards that one measured descent probably counts from a trap at the step's brink. Counted so, r²SCAN+rVV10's median error falls to 0.10 eV (85%), which still misses. Real steps have kinks, at which descent can be easier."], "members": [{"member": "a B step (with a triangular microfacet) of Ru(0001)", "note": "Its own record lists a doubt.", "PBEsol": 0.838, "r²SCAN+rVV10": 0.818, "RPBE": 0.729}, {"member": "an A step (with a square microfacet) of Ru(0001)", "note": "Its own record lists a doubt.", "PBEsol": 1.258, "r²SCAN+rVV10": 1.242, "RPBE": 1.113}], "agreement": {"margin": 0.02, "all methods": {"on_each_member's_sign": {"agree": 2, "disagree": 0}, "on_each_pair's_order": {"agree": 1, "disagree": 0}}, "r²SCAN+rVV10 against PBEsol": {"on_each_member's_sign": {"agree": 2, "disagree": 0}, "on_each_pair's_order": {"agree": 1, "disagree": 0}, "mean_difference": -0.018, "mean_absolute_difference_as_percent_of_the_mean_size": 1.7, "mean_absolute_difference_in_changes_between_members_as_percent_of_their_mean_size": 1.0}, "RPBE against PBEsol": {"on_each_member's_sign": {"agree": 2, "disagree": 0}, "on_each_pair's_order": {"agree": 1, "disagree": 0}, "mean_difference": -0.127, "mean_absolute_difference_as_percent_of_the_mean_size": 12.1, "mean_absolute_difference_in_changes_between_members_as_percent_of_their_mean_size": 8.6}}}, {"quantity": "Ehrlich–Schwoebel barrier, by a hop, in eV", "methods_and_checks": ["Plane-wave PAW in the DFT code. Sites and paths were searched on a learned potential that was corrected to each member's first method, and were converged in every semilocal one, while any hybrid's values are single points. The steps lie only four to six rows apart, and wider terraces weren't tried. That, the slab's thinness and its k-mesh can each move a small value by a large part of itself. An Ehrlich–Schwoebel barrier is the descent's saddle less that of the terrace's hop. Against 5 measured barriers along steps, r²SCAN+rVV10's median error is 35% (0.27 eV), and against 10 measured Ehrlich–Schwoebel barriers it is 0.15 eV (120% of their mean size), with 0.68 eV the worst. PBEsol's are 39% and 136%, and RPBE's 30% and 98%. Always guessing the median measured value would err by 18% and 0.05 eV (44%), so both miss our marks. It was noticed afterwards that one measured descent probably counts from a trap at the step's brink. Counted so, r²SCAN+rVV10's median error falls to 0.10 eV (85%), which still misses. Real steps have kinks, at which descent can be easier."], "members": [{"member": "a B step (with a triangular microfacet) of Ru(0001)", "note": "Its own record lists a doubt.", "PBEsol": 0.068, "r²SCAN+rVV10": 0.068, "RPBE": 0.007}, {"member": "an A step (with a square microfacet) of Ru(0001)", "note": "Its own record lists a doubt.", "PBEsol": 0.322, "r²SCAN+rVV10": 0.366, "RPBE": 0.191}], "agreement": {"margin": 0.02, "all methods": {"on_each_member's_sign": {"agree": 1, "disagree": 0, "too_close_to_tell": 1}, "on_each_pair's_order": {"agree": 1, "disagree": 0}}, "r²SCAN+rVV10 against PBEsol": {"on_each_member's_sign": {"agree": 2, "disagree": 0}, "on_each_pair's_order": {"agree": 1, "disagree": 0}, "mean_difference": 0.022, "mean_absolute_difference_as_percent_of_the_mean_size": 11.3, "mean_absolute_difference_in_changes_between_members_as_percent_of_their_mean_size": 17.3}, "RPBE against PBEsol": {"on_each_member's_sign": {"agree": 1, "disagree": 0, "too_close_to_tell": 1}, "on_each_pair's_order": {"agree": 1, "disagree": 0}, "mean_difference": -0.096, "mean_absolute_difference_as_percent_of_the_mean_size": 49.2, "mean_absolute_difference_in_changes_between_members_as_percent_of_their_mean_size": 27.6}}}, {"quantity": "Ehrlich–Schwoebel barrier, by exchange, in eV", "methods_and_checks": ["Plane-wave PAW in the DFT code. Sites and paths were searched on a learned potential that was corrected to each member's first method, and were converged in every semilocal one, while any hybrid's values are single points. The steps lie only four to six rows apart, and wider terraces weren't tried. That, the slab's thinness and its k-mesh can each move a small value by a large part of itself. An Ehrlich–Schwoebel barrier is the descent's saddle less that of the terrace's hop. Against 5 measured barriers along steps, r²SCAN+rVV10's median error is 35% (0.27 eV), and against 10 measured Ehrlich–Schwoebel barriers it is 0.15 eV (120% of their mean size), with 0.68 eV the worst. PBEsol's are 39% and 136%, and RPBE's 30% and 98%. Always guessing the median measured value would err by 18% and 0.05 eV (44%), so both miss our marks. It was noticed afterwards that one measured descent probably counts from a trap at the step's brink. Counted so, r²SCAN+rVV10's median error falls to 0.10 eV (85%), which still misses. Real steps have kinks, at which descent can be easier."], "members": [{"member": "a B step (with a triangular microfacet) of Ru(0001)", "note": "Its own record lists a doubt.", "PBEsol": 0.179, "r²SCAN+rVV10": 0.062, "RPBE": 0.188}, {"member": "an A step (with a square microfacet) of Ru(0001)", "note": "Its own record lists a doubt.", "PBEsol": -0.085, "r²SCAN+rVV10": -0.12, "RPBE": -0.077}], "agreement": {"margin": 0.02, "all methods": {"on_each_member's_sign": {"agree": 2, "disagree": 0}, "on_each_pair's_order": {"agree": 1, "disagree": 0}}, "r²SCAN+rVV10 against PBEsol": {"on_each_member's_sign": {"agree": 2, "disagree": 0}, "on_each_pair's_order": {"agree": 1, "disagree": 0}, "mean_difference": -0.076, "mean_absolute_difference_as_percent_of_the_mean_size": 57.6, "mean_absolute_difference_in_changes_between_members_as_percent_of_their_mean_size": 31.1}, "RPBE against PBEsol": {"on_each_member's_sign": {"agree": 2, "disagree": 0}, "on_each_pair's_order": {"agree": 1, "disagree": 0}, "mean_difference": 0.0085, "mean_absolute_difference_as_percent_of_the_mean_size": 6.4, "mean_absolute_difference_in_changes_between_members_as_percent_of_their_mean_size": 0.4}}}, {"quantity": "energy at the step's foot, from the terrace, in eV", "methods_and_checks": ["Plane-wave PAW in the DFT code. Sites and paths were searched on a learned potential that was corrected to each member's first method, and were converged in every semilocal one, while any hybrid's values are single points. The steps lie only four to six rows apart, and wider terraces weren't tried. That, the slab's thinness and its k-mesh can each move a small value by a large part of itself. It is negative where the step's foot binds the adatom more strongly than the terrace does. It wasn't checked against measurements."], "members": [{"member": "a B step (with a triangular microfacet) of Ru(0001)", "note": "Its own record lists a doubt.", "PBEsol": -0.871, "r²SCAN+rVV10": -0.788, "RPBE": -0.614}, {"member": "an A step (with a square microfacet) of Ru(0001)", "note": "Its own record lists a doubt.", "PBEsol": -1.35, "r²SCAN+rVV10": -1.296, "RPBE": -1.076}], "agreement": {"margin": 0.02, "all methods": {"on_each_member's_sign": {"agree": 2, "disagree": 0}, "on_each_pair's_order": {"agree": 1, "disagree": 0}}, "r²SCAN+rVV10 against PBEsol": {"on_each_member's_sign": {"agree": 2, "disagree": 0}, "on_each_pair's_order": {"agree": 1, "disagree": 0}, "mean_difference": 0.0685, "mean_absolute_difference_as_percent_of_the_mean_size": 6.2, "mean_absolute_difference_in_changes_between_members_as_percent_of_their_mean_size": 6.1}, "RPBE against PBEsol": {"on_each_member's_sign": {"agree": 2, "disagree": 0}, "on_each_pair's_order": {"agree": 1, "disagree": 0}, "mean_difference": 0.266, "mean_absolute_difference_as_percent_of_the_mean_size": 23.9, "mean_absolute_difference_in_changes_between_members_as_percent_of_their_mean_size": 3.5}}}, {"quantity": "adsorption energy at the step's foot, in eV", "methods_and_checks": ["Plane-wave PAW in the DFT code. Sites and paths were searched on a learned potential that was corrected to each member's first method, and were converged in every semilocal one, while any hybrid's values are single points. The steps lie only four to six rows apart, and wider terraces weren't tried. That, the slab's thinness and its k-mesh can each move a small value by a large part of itself. An adsorption energy is from the clean slab and the free atom, and is negative where the atom binds. Against 26 measured adsorption energies of metal atoms, nearly all on metals, r²SCAN+rVV10's median error is 26% (0.53 eV; always guessing the measured median gives 15%), and it binds too strongly in 21. That misses our mark of 10%."], "members": [{"member": "a B step (with a triangular microfacet) of Ru(0001)", "note": "Its own record lists a doubt.", "PBEsol": -7.71, "r²SCAN+rVV10": -6.878, "RPBE": -6.008}, {"member": "an A step (with a square microfacet) of Ru(0001)", "note": "Its own record lists a doubt.", "PBEsol": -8.199, "r²SCAN+rVV10": -7.403, "RPBE": -6.477}], "agreement": {"margin": 0.02, "all methods": {"on_each_member's_sign": {"agree": 2, "disagree": 0}, "on_each_pair's_order": {"agree": 1, "disagree": 0}}, "r²SCAN+rVV10 against PBEsol": {"on_each_member's_sign": {"agree": 2, "disagree": 0}, "on_each_pair's_order": {"agree": 1, "disagree": 0}, "mean_difference": 0.814, "mean_absolute_difference_as_percent_of_the_mean_size": 10.2, "mean_absolute_difference_in_changes_between_members_as_percent_of_their_mean_size": 7.4}, "RPBE against PBEsol": {"on_each_member's_sign": {"agree": 2, "disagree": 0}, "on_each_pair's_order": {"agree": 1, "disagree": 0}, "mean_difference": 1.71, "mean_absolute_difference_as_percent_of_the_mean_size": 21.5, "mean_absolute_difference_in_changes_between_members_as_percent_of_their_mean_size": 4.1}}}]}